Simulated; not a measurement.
{"formula": "Tb2TeS2", "space_group": "Immm", "property": "electric field gradients and quadrupole couplings", "method": {"name": "r²SCAN+rVV10", "program": "our DFT code", "known_error": "In our tests on 74 crystals, 83 quadrupole couplings of various elements lay typically 10% from the measured ones, and within 25% four times in five, though small ones can be far off."}, "notes": ["The gradients are for atoms at rest. Vzz is the tensor's principal value of largest size. A coupling is the size of eQVzz/h, for the isotope's tabulated quadrupole moment Q (Stone, IAEA, INDC(NDS)-0833, 2021).", "Spin–orbit coupling is left out, which can move the gradients at and beside Te. In our tests it moved some heavy elements' by next to nothing, and Bi's in Bi₂Se₃ by over half.", "Any hyperfine field from the 4f moments of Tb is left out.", "The remaining notes are on the crystal's structure and ground state.", "Tb is calculated as trivalent, with its 4f electrons held in the core, so their moment and levels are left out. Its PAW file is pslibrary's, regenerated with an added f projector that was set by agreement with VASP.", "The gap in r²SCAN+rVV10 is usually too narrow, but the 4f levels that are left out, above all Pr's and Tb's, can really lie inside a wide gap, and make the real one narrower still.", "With spin–orbit coupling a gap in r²SCAN+rVV10 is usually too narrow, so it needn't be nearer the real one than the gap without.", "The ground state's values with spin–orbit coupling are our DFT code's without it, plus the changes that VASP finds in r²SCAN, since our DFT code can't add it with our PAW files that hold 4f electrons in the core."], "caution": "Some of these results are doubtful; see the notes after them.", "values": {"sites": {"Tb": {"Vzz_1e21_V_per_m2": null}, "Te": {"Vzz_1e21_V_per_m2": -5.5, "asymmetry": 0.82}, "S": {"Vzz_1e21_V_per_m2": 0.2, "asymmetry": 0.28, "Vzz_axis": "along b (towards a neighbouring Tb)", "isotope": "33S", "quadrupole_coupling_size_MHz": 0.342, "highest_NQR_line_MHz": 0.173}}}, "structure": {"cell": {"a": 4.193, "b": 5.356, "c": 13.423}, "sites": [["Tb", "4i", 0, 0, 0.1665], ["Te", "2b", 0, 0.5, 0.5], ["S", "4j", 0.5, 0, 0.2976]], "relaxed_in": "r²SCAN+rVV10", "starting_structure": "a calculated one from the Materials Project"}, "ground_state": {"method": "r²SCAN+rVV10", "program": "our DFT code", "energy_above_hull_meV_per_atom": 27, "magnetic_order_without_4f_moments": "none"}, "notes_on_the_results": {"notes": ["In 10²¹ V/m², Vzz comes out as +4.01 (asymmetry 0.28) at Tb. That isn't given as a value, since the 4f electrons are frozen as a round shell, which leaves out their own gradient.", "By Löwdin's projections, S's p orbital along the axis of Vzz holds 1.58 electrons, and the two across it 1.60 each on average. These counts move charge from anions to cations, so they compare only between sites with like neighbours, and to about 0.03 electron. In our tests an imbalance of under 0.2 electron followed the gradient poorly.", "Where the asymmetry is near 1, Vzz's sign and axis say little.", "The remaining notes are on the crystal's structure and ground state.", "Another structure of this formula, one built by analogy with a form of Nd₂TeS₂, in space group P-3m1, lies 14 meV per atom below the crystal.", "The ground state's band edges weren't searched for again with spin–orbit coupling, so its gap with that may be too wide."]}, "run_times": {"this_property": ["Our DFT code, r²SCAN+rVV10 single point with electric field gradients (5 atoms, 240 k-points): 21 s on 4 vCPUs (Intel Xeon).", "Our DFT code, r²SCAN+rVV10 single point (5 atoms, 240 k-points): 15 s on 4 vCPUs (Intel Xeon).", "Together these used 2.4 vCPU-minutes."]}}